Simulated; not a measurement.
{"formula": "MgHf2Rh4Sn", "space_group": "R-3m", "property": "magnetic moments under pressure", "method": {"name": "r²SCAN, from cells of slightly less and more volume with the shape and atoms relaxed, at 0 K", "program": "dft", "known_error": "In our tests of r²SCAN on three strongly magnetic metals, the net moment's fall with pressure was within 12% of the measured one in two of them, but three times too small in YFe₂, and in 29 crystals whose d ln m/d ln V was 1 or more, another meta-GGA found no magnetic order in half, and typically differed by a factor of two in the rest."}, "notes": ["The values leave out spin–orbit coupling."], "caution": "Some of these results are doubtful; see the notes after them.", "structure": {"cell": {"a": 4.519, "c": 22.198}, "sites": [["Mg", "3a", 0, 0, 0], ["Hf", "6c", 0, 0, 0.2517], ["Rh", "6c", 0, 0, 0.1238], ["Rh", "6c", 0, 0, 0.3741], ["Sn", "3b", 0, 0, 0.5]], "relaxed_in": "r²SCAN", "starting_structure": "a calculated one from the Alexandria database"}, "values": {"log_moment_slope_with_log_volume": 6.36, "hydrostatic_bulk_modulus_GPa": 181}, "ground_state": {"method": "r²SCAN", "program": "dft", "energy_above_hull_meV_per_atom": 22, "magnetic_order": "ferromagnetic", "kind_of_order_is_decided_in_this_method": false}, "notes_on_the_results": {"notes": ["With 2% less and more volume (steps of 0.02 in ln V), and the shape and atoms relaxed, in the same magnetic order, the pressure changes by +3.79 and −3.45 GPa, which is a bulk modulus of 181 GPa. Each 1% of volume changes a by 0.33% and c by 0.34%.", "The integral of the spin density's size, which is 0.13 μB per atom, changes by −12.89% when squeezed and by +12.56% when stretched, so d ln m/d ln V is 6.36. The net moment changes by −0.113 and +0.108 μB per formula unit.", "Its elastic constants didn't settle whether the structure is mechanically stable, and these results are for it with its symmetry kept.", "The remaining notes are on the crystal's structure and ground state.", "The magnetic order is undecided, since the lowest states are too close to rank with confidence. DFT often gives a metal weak moments that the real one lacks, so this one's may not be real.", "The moments vanish in a run with spin–orbit coupling, so the magnetic order that is given may exist only without it."]}, "run_times": {"this_property": ["r²SCAN relaxation in a fixed cell, 5 runs (8 atoms, 864 k-points, spin-polarised): from 17 s (1 step) to 33 s (4 steps) on 16 vCPUs (AMD EPYC), summing to 2.2 min."]}}